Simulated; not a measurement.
{"formula": "Sb16Se21S3", "space_group": "P-1", "property": "relaxed structure and formation energy", "method": {"name": "r²SCAN+rVV10", "program": "dft", "known_error": "On crystals of molecules or chains in our tests, it missed measured formation enthalpies by 0.07 eV per atom and volumes by 3% on average. Its competing phases and elements may have used one too. Put on one zero, their energies agreed within 0.13 meV per atom in nine of ten, but about one magnetic run in fifty ended in another state."}, "notes": ["A learned potential took the relaxation's first steps, and DFT finished it. No distortion of lower symmetry was looked for, except any that an order of spins or orbitals brings, so the crystal may be unstable against one.", "The values with spin–orbit coupling rest on a further run, with no atom moved. All the others leave it out.", "The hull is built from a list of measured and predicted phases of these elements, in the same method. Most of those were relaxed by a learned potential and then loosely by DFT, which in a few left the potential's cell as it was.", "A label such as Sb1 counts that element's sites, in the structure's order.", "The formation energy is relative to rhombohedral Sb, trigonal Se and orthorhombic S₈.", "Our list of phases has no other structure of this formula, so none was compared.", "Without spin–orbit coupling, a narrow gap in r²SCAN+rVV10 of a compound of Sb, Te, Hg or Tl can be too wide as well as too narrow."], "structure": {"cell": {"a": 14.046, "b": 14.048, "c": 14.379, "alpha": 108.29, "beta": 108.12, "gamma": 111.15}, "sites": [["Sb", "2i", 0.0374, 0.3669, 0.0291], ["Sb", "2i", 0.1047, 0.6399, 0.361], ["Sb", "2i", 0.1174, 0.1548, 0.1432], ["Sb", "2i", 0.1166, 0.2883, 0.5305], ["Sb", "2i", 0.1318, 0.0984, 0.8561], ["Sb", "2i", 0.1358, 0.9582, 0.4696], ["Sb", "2i", 0.155, 0.6147, 0.6472], ["Sb", "2i", 0.2123, 0.8844, 0.9696], ["Sb", "2i", 0.2896, 0.6173, 0.032], ["Sb", "2i", 0.3429, 0.8817, 0.358], ["Sb", "2i", 0.3628, 0.3984, 0.1414], ["Sb", "2i", 0.3682, 0.5397, 0.5307], ["Sb", "2i", 0.3833, 0.2131, 0.4689], ["Sb", "2i", 0.3842, 0.3445, 0.8531], ["Sb", "2i", 0.4035, 0.8698, 0.6456], ["Sb", "2i", 0.4604, 0.133, 0.97], ["Se", "2i", 0.0305, 0.9, 0.054], ["Se", "2i", 0.053, 0.8621, 0.7908], ["Se", "2i", 0.0972, 0.1549, 0.6286], ["Se", "2i", 0.0987, 0.6536, 0.8735], ["Se", "2i", 0.1016, 0.4743, 0.447], ["Se", "2i", 0.1381, 0.4453, 0.7101], ["Se", "2i", 0.148, 0.7811, 0.5556], ["Se", "2i", 0.1538, 0.0962, 0.3726], ["Se", "2i", 0.1534, 0.6006, 0.1298], ["Se", "2i", 0.1952, 0.3899, 0.2097], ["Se", "2i", 0.2206, 0.3514, 0.9453], ["Se", "2i", 0.3025, 0.1098, 0.7896], ["Se", "2i", 0.3459, 0.8998, 0.871], ["Se", "2i", 0.3509, 0.4056, 0.6268], ["Se", "2i", 0.3623, 0.0532, 0.2909], ["Se", "2i", 0.3904, 0.6977, 0.7104], ["Se", "2i", 0.3989, 0.3458, 0.369], ["Se", "2i", 0.4028, 0.0328, 0.5559], ["Se", "2i", 0.4059, 0.8506, 0.1272], ["Se", "2i", 0.4451, 0.638, 0.2116], ["Se", "2i", 0.4721, 0.6016, 0.9486], ["S", "2i", 0.1203, 0.8086, 0.3025], ["S", "2i", 0.2683, 0.1525, 0.0448], ["S", "2i", 0.3462, 0.7323, 0.4548]], "relaxed_in": "r²SCAN+rVV10", "before_relaxation": {"source": "an ordered model of a disordered alloy, made by putting other elements into a structure from the Materials Project or the Crystallography Open Database and relaxing it with the learned potential PET-OMat", "space_group": "P-1", "cell": {"a": 14.099, "b": 14.1, "c": 15.025, "alpha": 107.72, "beta": 107.6, "gamma": 110.66}, "sites": [["Sb", "2i", 0.0394, 0.3709, 0.0351], ["Sb", "2i", 0.1099, 0.6461, 0.3702], ["Sb", "2i", 0.1153, 0.1504, 0.1357], ["Sb", "2i", 0.1201, 0.2902, 0.5346], ["Sb", "2i", 0.1334, 0.1029, 0.8623], ["Sb", "2i", 0.1327, 0.9595, 0.467], ["Sb", "2i", 0.1496, 0.6123, 0.6409], ["Sb", "2i", 0.2117, 0.8809, 0.9649], ["Sb", "2i", 0.2915, 0.6213, 0.0371], ["Sb", "2i", 0.3474, 0.8845, 0.3671], ["Sb", "2i", 0.3593, 0.3935, 0.1341], ["Sb", "2i", 0.3726, 0.5419, 0.537], ["Sb", "2i", 0.3802, 0.2117, 0.4633], ["Sb", "2i", 0.3868, 0.3495, 0.8598], ["Sb", "2i", 0.4003, 0.8689, 0.6416], ["Sb", "2i", 0.4592, 0.1286, 0.9651], ["Se", "2i", 0.0305, 0.8955, 0.0487], ["Se", "2i", 0.0558, 0.8686, 0.7978], ["Se", "2i", 0.0993, 0.1526, 0.6281], ["Se", "2i", 0.1022, 0.6524, 0.8727], ["Se", "2i", 0.1061, 0.4764, 0.4528], ["Se", "2i", 0.1327, 0.4429, 0.7034], ["Se", "2i", 0.1438, 0.7824, 0.553], ["Se", "2i", 0.1521, 0.099, 0.372], ["Se", "2i", 0.152, 0.6035, 0.1299], ["Se", "2i", 0.1934, 0.3847, 0.2042], ["Se", "2i", 0.2204, 0.3577, 0.9512], ["Se", "2i", 0.3034, 0.1146, 0.7965], ["Se", "2i", 0.3488, 0.8968, 0.8702], ["Se", "2i", 0.3541, 0.4041, 0.6276], ["Se", "2i", 0.3669, 0.0542, 0.2966], ["Se", "2i", 0.3857, 0.6968, 0.7051], ["Se", "2i", 0.3957, 0.3484, 0.3682], ["Se", "2i", 0.3994, 0.034, 0.5524], ["Se", "2i", 0.4051, 0.8549, 0.128], ["Se", "2i", 0.4448, 0.6342, 0.2056], ["Se", "2i", 0.4739, 0.6056, 0.9534], ["S", "2i", 0.1257, 0.8121, 0.3111], ["S", "2i", 0.2658, 0.1513, 0.041], ["S", "2i", 0.3496, 0.7359, 0.4613]]}}, "values": {"formation_energy_eV_per_atom": -0.291, "energy_above_hull_meV_per_atom": 2, "cohesive_energy_eV_per_atom": 3.06, "band_gap_eV": 1.16, "gap_is_direct": false, "least_direct_gap_eV": 1.22, "density_g_per_cm3": 5.58, "volume_Å3_per_atom": 27.57, "magnetic_order": "none", "formation_energy_with_spin_orbit_eV_per_atom": -0.282, "band_gap_with_spin_orbit_eV": 1.08, "least_direct_gap_with_spin_orbit_eV": 1.12, "dimensions_of_bonding": 1, "is_polar": false, "nearest_neighbours_Å": {"Sb–S": 2.46, "Sb–Se": 2.59}, "neighbours": {"Sb1, Sb4 and Sb9": "6 Se (3 at 2.66 to 2.70 and 3 at 3.17 to 3.26 Å) [more Se from 3.86 Å]", "Sb2 and Sb10": "3 Se at 2.59 to 2.99 Å and 2 S at 2.66 to 2.87 Å [SbSe₃S₂ square pyramid; 1 more Se at 3.51 to 3.52 Å]", "Sb3 and Sb11": "4 Se at 2.60 to 2.99 Å and 1 S at 2.86 to 2.89 Å [SbSe₄S square pyramid; 2 more Se at 3.50 to 3.57 Å]", "Sb5 and Sb15": "1 S at 2.46 to 2.47 Å and 4 Se at 2.79 to 3.00 Å [SbSSe₄ square pyramid; 2 more Se at 3.49 to 3.55 Å]", "Sb6": "1 S at 2.53 Å and 5 Se (2 at 2.68 to 2.71 and 3 at 3.14 to 3.32 Å) [1 more Se at 3.84 Å]", "Sb7 and Sb14": "5 Se at 2.60 to 3.04 Å [SbSe₅ square pyramid; 2 more Se at 3.51 to 3.55 Å]", "Sb8, Sb12, Sb13 and Sb16": "5 Se (3 at 2.64 to 2.68 and 2 at 3.19 to 3.25 Å) and 1 S at 3.27 to 3.32 Å [1 more Se at 3.84 to 3.86 Å]", "Se1, Se5, Se7, Se11, Se18 and Se21": "5 Sb (1 at 2.59 to 2.60 and 4 at 2.95 to 3.24 Å)", "Se2, Se6, Se10, Se12, Se15, Se16 and Se20": "3 Sb at 2.66 to 2.87 Å", "Se3, Se8, Se13 and Se17": "3 Sb (2 at 2.64 to 2.71 and 1 at 3.24 to 3.32 Å, the nearest two 95 to 97° apart)", "Se4, Se9, Se14 and Se19": "3 Sb (2 at 2.65 to 2.70 and 1 at 3.22 to 3.25 Å, the nearest two 95 to 97° apart)", "S1": "3 Sb (1 at 2.53, 1 at 2.66 and 1 at 2.71 Å)", "S2 and S3": "5 Sb (1 at 2.46 to 2.47, 2 at 2.81 to 2.89 and 2 at 3.27 to 3.32 Å)"}, "shortest_distances_of_other_pairs_Å": {"Sb–Sb": 3.84}, "lowest_mixture_of_other_formulas": [{"formula": "Sb2Se3", "space_group": "Pnma", "share_of_atoms": 0.875, "formation_energy_eV_per_atom": -0.289, "structure_is_from": "the Materials Project"}, {"formula": "Sb2S3", "space_group": "Pnma", "share_of_atoms": 0.125, "formation_energy_eV_per_atom": -0.319, "structure_is_from": "the Materials Project"}], "energy_above_that_mixture_meV_per_atom": 2}, "notes_on_the_results": {"notes": ["Through its 3 to 6 Se and 0 to 2 S, each Sb shares edges with 7 Sb, and corners with 2 Sb (Sb–Se/S–Sb 168 to 177°).", "The strongest bonds, judged by their lengths, form chains, and the shortest contact between those is Sb–Se at 3.22 Å.", "No moments survive from a start with parallel spins.", "The band gap is indirect, from a point near k = (0.08, 0.13, 0.39) to a point near k = (0.33, −0.33, 0). The least direct gap lies at a point near k = (0.22, −0.22, 0). Here k is in the reciprocal axes of the conventional cell."]}, "run_times": {"relaxation_and_ground_state": ["The learned potential PET-MAD, first guess at the structure, which DFT may not use (80 atoms): 14 s on 4 vCPUs (Intel Xeon).", "r²SCAN+rVV10 single point (80 atoms, 8 k-points, spin-polarised): 6 s on one H100 GPU.", "r²SCAN+rVV10 single point (80 atoms, 8 k-points): 46 s on 16 vCPUs (AMD EPYC).", "r²SCAN+rVV10 relaxation, 2 runs (80 atoms): 2.9 min (8 k-points, 11 steps) and 3.0 min (3×3×3 k-mesh, 5 steps) on 16 vCPUs (AMD EPYC).", "r²SCAN+rVV10 single point with band energies, 3 runs (80 atoms, 8 k-points): from 2.8 min (bands at 45 k-points) to 4.3 min (bands at 72 k-points) on 16 vCPUs (AMD EPYC), summing to 11 min.", "r²SCAN+rVV10+SOC single point with band energies (80 atoms, 8 k-points, bands at 15 k-points): 6.6 min on 16 vCPUs (AMD EPYC).", "Together these used 6.5 vCPU-hours and 6 s of an H100."]}}